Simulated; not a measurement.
{"reaction": "GaCl2(OiPr) → GaCl2(OH) + propene", "what": "Loss of an alkene from OiPr in dichloro(isopropoxo)gallium, in the gas", "ligands": {"OiPr": "isopropoxo", "OH": "hydroxo"}, "about": "Each species is calculated as one uncharged molecule in vacuum, in its lowest form found, whatever its form in a real solid, liquid or vapour. Molecules are chosen to fill series, and some have never been made.", "series": ["Loss of an alkene from OiPr in MCl2(OiPr), in the gas", "Loss of an alkene from X in GaCl2X, in the gas", "Loss of an alkene from OiPr in Ga(OiPr)Z2, in the gas"], "method": {"program": "The DFT code, in Gaussian basis sets, with all electrons and scalar relativity (X2C).", "structures": "Shapes, conformers and spins were searched with the learned potential OrbMol-v2. The lowest few of each spin were then relaxed in PBE0-D3(BJ), which also gave the harmonic vibrations. That used x2c-TZVPPall on C and H, and the energies' basis on other atoms.", "energies": "Single points on those structures, each with a search for lower electronic states, in x2c-TZVPPall (quadruple zeta from K on) with added diffuse functions, and with no counterpoise correction. Open shells are unrestricted, and so is a singlet where that lowers it. Each species has the spin that is lowest in ωB97M-V, which is the main method. ωB97M(2) is a double hybrid.", "CCSD(T)": "On restricted Hartree–Fock orbitals, in x2c-TZVPPall, plus MP2's change on going to x2c-QZVPPall with added diffuse functions. Hf to Hg instead have cc-pwCVTZ-PP and cc-pwCVQZ-PP, with core potentials. The valence is correlated, with any shells just under it, and the rest is frozen. It isn't extrapolated to a complete basis.", "thermal_terms": "An ideal gas at 1 bar, of rigid rotors with PBE0-D3(BJ)'s unscaled harmonic vibrations. The entropy of modes under about 100 cm⁻¹ is damped by Grimme's formula. Only one conformer counts, so entropies and free energies of floppy molecules are rough. All the methods share these terms, and the spin–orbit shift.", "charges_and_bond_orders": "Intrinsic charges and spin populations come from the DFT code's own form of intrinsic atomic orbitals, and bond orders are Wiberg–Mayer indices in similar orbitals.", "spin_orbit_coupling": "Only degenerate radicals' first-order lowering is counted, from their PBE0 orbitals, or for a free atom from the DFT code's built-in PBE atom."}, "check_against_measurements": "This kind of step is unchecked, as the check had no such case. On 16 measured enthalpies of reductive elimination (of H2, CH4, SiH4 or a halogen, mostly from groups 13 and 14), ωB97M-V is off by a mean of 11 kJ/mol (3.7%), and passes the marks that were set beforehand.", "check_of_the_search": "Of 139 random reactions that were searched again, with 2.5 times the effort and other random starts, 0 of 263 species and 2 of 32 saddles came out over 4 kJ/mol lower. The largest fall in a barrier was 41 kJ/mol (13%). The reaction enthalpies moved by a mean of 0.1 kJ/mol (0.04%). That leaves out 1 whose repeat hadn't ended.", "products_less_reactants": {"enthalpy_at_298_K_kJ_per_mol": {"ωB97M-V": 60.8, "PBE0-D3(BJ)": 68.9, "r²SCAN-D4": 65.4, "ωB97M(2)": 63.8, "CCSD(T)": 58.9}, "agreement": "The 5 values agree on its sign. They span 10 kJ/mol, or 16% of ωB97M-V's.", "its_parts_kJ_per_mol": {"ωB97M-V electronic energy": 71.2, "spin–orbit shift": 0.0, "PBE0-D3(BJ) zero-point energy": -12.4, "heating to 298 K": 2.0}, "PBE0-D3(BJ)_entropy_at_298_K_J_per_mol_K": 175, "ωB97M-V_Gibbs_energy_at_1_bar_kJ_per_mol": {"298 K": 8, "500 K": -30, "700 K": -68}, "D3(BJ)_dispersion's_part_of_PBE0's_value_kJ_per_mol": 10.7}, "barrier": {"path": "One step, in the reactant's spin, in which a hydrogen moves from the alkyl group's second carbon to the ligand's donor atom, whose bond to that group breaks. No other mechanism was searched, and one may be faster.", "search": "It's the lowest found in 24 tries with the learned potential OrbMol-v2, refined in PBE0-D3(BJ). Only the potential's own saddle, which lies close by, was followed downhill to both sides.", "check_against_measurements": "This kind of step is unchecked, as the check had no such case. A check on 9 measured activation energies (of β-hydride elimination from alkyls of B, Al and Ga, and of the decay of SiH4, Si2H6 and GeH4) missed its marks, as only 5 gave a saddle in PBE0. With ωB97M-V added for such saddles, 9 of the same cases give one, and ωB97M-V is off by a mean of 10 kJ/mol (6.3%), and most on Si2H6, whose saddle lies under its products. Its changes between like molecules are 83% off, and too few are clear for a verdict.", "from_the_separate_reactants_to_the_saddle_without_tunnelling": {"enthalpy_at_298_K_kJ_per_mol": {"ωB97M-V": 240.2, "PBE0-D3(BJ)": 233.1, "r²SCAN-D4": 216.7, "ωB97M(2)": 240.2, "CCSD(T)": 245.3}, "agreement": "The 5 values agree on its sign. They span 29 kJ/mol, or 12% of ωB97M-V's.", "its_parts_kJ_per_mol": {"ωB97M-V electronic energy": 260.3, "spin–orbit shift": 0.0, "PBE0-D3(BJ) zero-point energy": -20.9, "heating to 298 K": 0.8}, "PBE0-D3(BJ)_entropy_at_298_K_J_per_mol_K": 7, "ωB97M-V_Gibbs_energy_at_1_bar_kJ_per_mol": {"298 K": 238, "500 K": 237, "700 K": 235}, "D3(BJ)_dispersion's_part_of_PBE0's_value_kJ_per_mol": 0.4}, "saddle_in_PBE0-D3(BJ)": {"imaginary_wavenumber_cm⁻¹": 1512, "breaking": [{"bond": "C–H", "length_Å": 1.295, "order": 0.47}, {"bond": "O–C", "length_Å": 2.066, "order": 0.33}], "forming": [{"bond": "O–H", "length_Å": 1.35, "order": 0.3}], "moving_hydrogen's_intrinsic_charge_e": 0.34, "centre's_intrinsic_charge_e": 0.93, "atoms_Å": "Ga 0.000 0.000 0.000; Cl 1.220 1.494 0.921; Cl 0.625 -2.009 0.288; C -0.973 2.951 -2.208; C -2.173 2.150 -1.894; C -2.769 1.265 -2.803; O -1.368 0.501 -0.944; H -0.363 2.470 -2.972; H -0.372 3.158 -1.325; H -1.322 3.909 -2.613; H -2.712 2.408 -0.990; H -2.380 1.236 -3.815; H -3.819 1.026 -2.677; H -2.111 0.426 -2.069"}}, "rates": {"method": "Transition-state theory for this one path, with no tunnelling or recrossing. It's capped where the step or its reverse would outrun the collisions of hard spheres 5 Å across. It's the forward rate alone, in the high-pressure limit, so a small molecule at a reactor's pressure can be far slower, and a surface far faster. The rates aren't checked against measurements, and an error of 10 kJ/mol changes one 8-fold at 300 °C. The methods share their entropies, whose error can be tenfold too, and isn't in the spread.", "200 °C": {"log10_of_the_rate_per_s": {"ωB97M-V": -13.2, "PBE0-D3(BJ)": -12.4, "r²SCAN-D4": -10.6, "ωB97M(2)": -13.2, "CCSD(T)": -13.7}, "spread_across_methods_in_powers_of_ten": 3.2, "in_ωB97M-V": {"set_by": "the saddle", "ΔH_kJ_per_mol": 241, "log10_of_the_prefactor_of_exp(−ΔH/RT)_per_s": 13.4}}, "300 °C": {"log10_of_the_rate_per_s": {"ωB97M-V": -8.4, "PBE0-D3(BJ)": -7.8, "r²SCAN-D4": -6.3, "ωB97M(2)": -8.4, "CCSD(T)": -8.9}, "spread_across_methods_in_powers_of_ten": 2.6, "in_ωB97M-V": {"set_by": "the saddle", "ΔH_kJ_per_mol": 241, "log10_of_the_prefactor_of_exp(−ΔH/RT)_per_s": 13.5}}, "400 °C": {"log10_of_the_rate_per_s": {"ωB97M-V": -5.1, "PBE0-D3(BJ)": -4.6, "r²SCAN-D4": -3.3, "ωB97M(2)": -5.1, "CCSD(T)": -5.5}, "spread_across_methods_in_powers_of_ten": 2.2, "in_ωB97M-V": {"set_by": "the saddle", "ΔH_kJ_per_mol": 242, "log10_of_the_prefactor_of_exp(−ΔH/RT)_per_s": 13.6}}}, "species": [{"species": "GaCl2(OiPr)", "name": "dichloro(isopropoxo)gallium", "formula": "C3H7Cl2GaO", "spin": "singlet", "starts_relaxed": {"by the learned potential": 32, "by DFT, until clearly higher": 2}, "in_PBE0-D3(BJ)": {"bonds_to_the_centre": [{"ligand": "Cl", "count": 1, "distances_Å": {"Ga–Cl": 2.118}, "bond_order": 0.96, "relaxed_force_constant_N_per_m": 251, "ligand's_intrinsic_charge_e": -0.31}, {"ligand": "Cl", "count": 1, "distances_Å": {"Ga–Cl": 2.103}, "bond_order": 1.01, "relaxed_force_constant_N_per_m": 269, "ligand's_intrinsic_charge_e": -0.28}, {"ligand": "OiPr", "count": 1, "distances_Å": {"Ga–O": 1.75}, "bond_order": 0.88, "relaxed_force_constant_N_per_m": 408, "ligand's_intrinsic_charge_e": -0.38}], "angles_degrees": {"Cl–Ga–Cl": [120], "Cl–Ga–O": [119, 121]}, "centre's_charge_e": {"intrinsic": 0.97, "Bader": 1.71}, "dipole_moment_D": 1.94, "highest_filled_level_eV": -8.43, "orbital_gap_eV": 6.84, "zero_point_energy_kJ_per_mol": 264.7, "entropy_at_298_K_J_per_mol_K": 423, "strongest_harmonic_infrared_bands_[cm⁻¹,km/mol]": [[459, 106], [690, 37], [1011, 132], [1146, 123], [3137, 55]], "atoms_Å": "Ga 0.000 0.000 0.000; Cl 0.639 -1.726 1.047; Cl -2.042 0.301 -0.400; C 3.184 2.416 -0.389; C 2.557 1.040 -0.355; C 3.093 0.135 -1.445; O 1.148 1.218 -0.511; H 2.771 3.046 0.399; H 4.264 2.348 -0.250; H 2.986 2.894 -1.350; H 2.763 0.579 0.620; H 4.174 0.014 -1.352; H 2.642 -0.859 -1.385; H 2.873 0.559 -2.427"}}, {"species": "GaCl2(OH)", "name": "dichloro(hydroxo)gallium", "formula": "HCl2GaO", "spin": "singlet", "starts_relaxed": {"by the learned potential": 24, "by DFT, until clearly higher": 3}, "in_PBE0-D3(BJ)": {"bonds_to_the_centre": [{"ligand": "Cl", "count": 1, "distances_Å": {"Ga–Cl": 2.1}, "bond_order": 1.01, "relaxed_force_constant_N_per_m": 273, "ligand's_intrinsic_charge_e": -0.29}, {"ligand": "Cl", "count": 1, "distances_Å": {"Ga–Cl": 2.114}, "bond_order": 0.97, "relaxed_force_constant_N_per_m": 257, "ligand's_intrinsic_charge_e": -0.31}, {"ligand": "OH", "count": 1, "distances_Å": {"Ga–O": 1.756}, "bond_order": 0.89, "relaxed_force_constant_N_per_m": 410, "ligand's_intrinsic_charge_e": -0.41}], "angles_degrees": {"Cl–Ga–Cl": [121], "Cl–Ga–O": [119, 121]}, "centre's_charge_e": {"intrinsic": 1.0, "Bader": 1.71}, "dipole_moment_D": 1.38, "highest_filled_level_eV": -9.44, "orbital_gap_eV": 7.65, "zero_point_energy_kJ_per_mol": 43.0, "entropy_at_298_K_J_per_mol_K": 334, "strongest_harmonic_infrared_bands_[cm⁻¹,km/mol]": [[364, 91], [462, 90], [730, 103], [881, 95], [3898, 87]], "atoms_Å": "Ga 0.000 0.000 0.000; Cl -0.333 0.866 -1.884; Cl 1.883 -0.824 0.493; O -1.319 -0.025 1.158; H -1.081 -0.439 1.990"}}, {"species": "propene", "name": "propene", "formula": "C3H6", "smiles": "C=CC", "spin": "singlet"}], "run_times": ["search over shapes, conformers and spins, with the learned potential OrbMol-v2, 3 runs (5 to 14 atoms): 15 to 83 s each on 4 vCPUs (AMD EPYC, Intel Xeon).", "PBE0-D3(BJ) relaxations and vibrations, in the DFT code (14 atoms): 171 s on 8 vCPUs (AMD EPYC).", "single points in four functionals, with PBE0's charges and bond orders, in the DFT code, 2 runs (14 atoms): 72 to 87 s each on 8 vCPUs (AMD EPYC).", "PBE0-D3(BJ) relaxations and vibrations, in the DFT code, 2 runs (5 to 9 atoms): 12 to 117 s each on 4 vCPUs (AMD EPYC).", "single points in four functionals, with PBE0's charges and bond orders, in the DFT code, 2 runs (5 to 9 atoms): 27 to 49 s each on 4 vCPUs (AMD EPYC).", "CCSD(T) in a triple-zeta basis, and MP2 in a quadruple-zeta one, in the DFT code, 2 runs (14 atoms): 133 to 168 s each on 16 vCPUs (AMD EPYC).", "CCSD(T) in a triple-zeta basis, and MP2 in a quadruple-zeta one, in the DFT code, 2 runs (5 to 9 atoms): 7 to 17 s each on 8 vCPUs (AMD EPYC).", "search for the saddle point, with the learned potential OrbMol-v2 (14 atoms): 169 s on 4 vCPUs (AMD EPYC).", "PBE0-D3(BJ) saddle search and vibrations, in the DFT code (14 atoms): 111 s on 8 vCPUs (AMD EPYC)."]}